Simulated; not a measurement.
{"formula": "Tl3SbS3", "space_group": "R3m", "property": "spin–orbit splittings at the band edges", "method": {"name": "r²SCAN with spin–orbit coupling", "program": "dft", "known_error": "In our tests on 11 semiconductors with no atom heavier than tellurium, r²SCAN's split-off energies were typically 5% under the measured ones (in Carrier and Wei, arXiv:cond-mat/0403409), while its gaps are usually too narrow, and its spin splittings have had only one test against measurement (Sakano et al., arXiv:1205.3005)."}, "notes": ["The bands, and so the gap, were made self-consistent with spin–orbit coupling, with no atom moved.", "Coordinates of k are in the reciprocal axes of the conventional cell.", "The remaining notes are on the crystal's structure and ground state.", "The gap in r²SCAN+rVV10 is typically 20 to 30% too narrow, by our tests.", "With spin–orbit coupling a gap in r²SCAN+rVV10 is usually too narrow, so it needn't be nearer the real one than the gap without."], "structure": {"cell": {"a": 9.525, "c": 7.39}, "sites": [["Tl", "9b", 0.128, 0.872, 0], ["Sb", "3a", 0, 0, 0.5694], ["S", "9b", 0.13, 0.87, 0.411]], "relaxed_in": "r²SCAN+rVV10", "starting_structure": "a calculated one from the Materials Project"}, "values": {"r²SCAN_gap_without_the_coupling_eV": 1.63, "r²SCAN_gap_with_the_coupling_eV": 1.31, "valence_top_at": "zone-boundary point k = (0, 1, 0.5)", "conduction_bottom_at": "near k = (0, 0.28, 0.44)", "valence_spin_splitting_meV": 0, "valence_spin_splitting_coefficient_α_eV_Å": "under 0.05", "conduction_spin_splitting_meV": 500}, "measured": ["Measured: band gap 1.8 eV."], "ground_state": {"method": "r²SCAN+rVV10", "program": "dft", "energy_above_hull_meV_per_atom": 0, "magnetic_order": "none"}, "notes_on_the_results": {"notes": ["Without the coupling, neither edge is a threefold level that lies clear of the other bands, so no split-off energy is given.", "Spins at the valence edge: the band's two branches lie within 1 meV of each other. Near the zone-boundary point k = (0, 1, 0.5) they have no splitting that is linear in k, or one with a coefficient under 0.05 eV Å. The fit gives about 0.015, which is too small to be resolved here.", "Spins at the conduction edge: the band's two branches lie 501 meV apart. The edge is a valley away from the k-points at which time reversal makes them meet, so it has no linear coefficient. Of such points the band comes nearest to the edge at the zone-boundary point k = (0, 1, 0.5), 211 meV higher, near which its branches part by 2αk, with α of 0.71 eV Å across [0 0 1] and next to nothing along it."]}, "run_times": {"this_property": ["r²SCAN single point, 2 runs (7 atoms): 7 s (54 k-points) and 9 s (6×6×6 k-mesh) on 4 vCPUs (AMD EPYC).", "r²SCAN single point with band energies, 3 runs (7 atoms, 54 k-points): from 7 s (bands at 12 k-points) to 13 s (bands at 62 k-points) on 4 vCPUs (AMD EPYC), summing to 32 s.", "r²SCAN+SOC single point with band energies (7 atoms, 54 k-points, with a search for the band edges over many further k-points): 16 s on 16 vCPUs (AMD EPYC).", "Together these used 7.5 vCPU-minutes."]}}